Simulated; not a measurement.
{"formula": "VPd2Pt5", "space_group": "Pbam", "property": "orbital make-up of the electronic states", "method": {"name": "r²SCAN, with Löwdin's projections of the states", "program": "our DFT code", "known_error": "In our tests on 61 crystals, our DFT code and VASP agreed within 0.05 eV on a centre and 1 point on a share nine times in ten, but another choice of orbitals often changes a share by 10 to 60% of itself, and typically moves a centre by 0.1 eV, or by 0.3 for an early metal's d and 0.7 for a metal's p."}, "notes": ["Our DFT code projects the states on free atoms' orbitals, made orthogonal by Löwdin's method, and our own script averages over energy, so counts and shares are approximate.", "A shell's centre is the mean energy of the middle 80% of its filled states, over all its element's atoms, and its marks are the means around their 10% and 90% points. Its count includes its share of the bonds, so a formally empty shell has one too.", "Energies are from the Fermi level, and states are counted down to −12 eV, or −17 for V 3d. A shell may have gaps between its marks, so its centre is a mean and needn't be a level. Weight in a distant band can pull a mark far out, and the centre too.", "Densities of states are of both spins, and are converged to about 5%, except beside narrow peaks and in dips. Those at the Fermi level are averaged over about 0.1 eV, so beside a steep edge they take in its tail.", "The rest of the states lies in shells that aren't named, such as most elements' outer s, or in no orbital, as between the atoms. Most metals' empty p shells aren't projected on, so their neighbours' counts and shares take in part of that weight.", "These states are calculated without spin–orbit coupling, which would split Pt 5d.", "The remaining notes are on the crystal's structure and ground state.", "r²SCAN can give a metal moments that are too large, or that the real one lacks, and can choose the wrong order."], "structure": {"cell": {"a": 5.518, "b": 11.072, "c": 3.902}, "sites": [["V", "2a", 0, 0, 0], ["Pd", "4h", 0.2467, 0.1232, 0.5], ["Pt", "2c", 0, 0.5, 0], ["Pt", "4g", 0.0038, 0.7577, 0], ["Pt", "4h", 0.2465, 0.8803, 0.5]], "relaxed_in": "r²SCAN", "starting_structure": "a calculated one from the Alexandria database"}, "values": {"filled_shells": {"V 3d": {"electrons_per_atom": 3.7, "centre_eV": -2.4, "lower_mark_eV": -5.4, "upper_mark_eV": -0.3}, "Pd 4d": {"electrons_per_atom": 9.2, "centre_eV": -3.2, "lower_mark_eV": -5.7, "upper_mark_eV": -0.8}, "Pt 5d": {"electrons_per_atom": 8.9, "centre_eV": -3.43, "lower_mark_eV": -5.9, "upper_mark_eV": -0.8}}, "states_at_the_fermi_level_per_eV_per_atom": 0.96, "mean_states_per_eV_per_atom_in_ranges_from_the_fermi_level": {"−1.5 to 0 eV": 1.15, "−0.3 to 0 eV": 1.21, "0 to 0.3 eV": 0.89, "0 to 1.5 eV": 0.79}, "shares_at_the_fermi_level_percent": {"Pt 5d": 55, "Pd 4d": 23, "V 3d": 15, "the rest": 7}, "states_at_the_fermi_level_per_eV_per_atom_of_its_element": {"V 3d": 1.19, "Pd 4d": 0.86, "Pt 5d": 0.85}}, "ground_state": {"method": "r²SCAN", "program": "our DFT code", "energy_above_hull_meV_per_atom": 33, "magnetic_order": "ferromagnetic"}, "notes_on_the_results": {"notes": ["Within 1.5 eV of the Fermi level the density of states, per eV and atom and averaged over about 0.1 eV, is highest (1.34) at the lower end of that range. Within 1.5 eV of the Fermi level it is lowest (0.58) at +1.20 eV."]}, "run_times": {"this_property": ["Our DFT code, r²SCAN single point with density of states (16 atoms, 252 k-points, 1,224-point k-mesh for the density of states, spin-polarised): 4.3 min on 16 vCPUs (Intel Xeon)."]}}